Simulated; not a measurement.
{"formula": "Sc4Cu3Zn", "space_group": "Pmmm", "property": "Bader charges", "method": {"name": "r²SCAN, with Bader's analysis of the density", "program": "our DFT code", "known_error": "In our tests on over 100 crystals, our DFT code's and VASP's mean charges of an element differed by 0.01 e in the median, and by about 0.3 e at most, in perchlorates, where our DFT code's match a calculation with all the electrons."}, "notes": ["A Bader charge is not an oxidation state: in a salt it's usually smaller, and in an alloy it also counts how the atoms share the space.", "Our own script averages the atoms' charges, and gives any maximum of the density on a bond between two like atoms of a non-metal or metalloid to those atoms.", "Electrons between the atoms, as in an electride, count as an atom's unless the density has a maximum there."], "values": {"mean_charges_e": {"Sc": 1.49, "Cu": -1.52, "Zn": -1.38}, "mean_basin_volumes_Å3": {"Sc": 11.8, "Cu": 22.8, "Zn": 23.2}}, "structure": {"cell": {"a": 3.261, "b": 4.614, "c": 9.216}, "sites": [["Sc", "1a", 0, 0, 0], ["Sc", "1c", 0, 0, 0.5], ["Sc", "2r", 0, 0.5, 0.2443], ["Cu", "1f", 0.5, 0.5, 0], ["Cu", "2s", 0.5, 0, 0.2526], ["Zn", "1h", 0.5, 0.5, 0.5]], "relaxed_in": "r²SCAN", "starting_structure": "a calculated one from the Alexandria database"}, "ground_state": {"method": "r²SCAN", "program": "our DFT code", "energy_above_hull_meV_per_atom": 5, "magnetic_order": "none"}, "run_times": {"this_property": ["Our DFT code, r²SCAN single point with Bader charges (8 atoms, 616 k-points): 38 s on 4 vCPUs (AMD EPYC)."]}}